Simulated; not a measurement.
{"formula": "Y5SbP4", "space_group": "R-3m", "property": "phonon-limited electrical resistivity", "method": {"name": "Harmonic phonons and their coupling to the electrons by linear response in r²SCAN, without spin–orbit coupling, and then the Boltzmann equation, whose result our own script scales to the converged plasma energy", "program": "dft", "known_error": "In our tests it gave 0.35 to 1.6 times the measured resistivities of 37 compounds, and typically 0.85 times."}, "notes": ["Sb and P are ordered here on sites with like surroundings, over which a real sample may mix them at random. The resistivity is the ordered model's. Scattering by disorder is left out, and can far outweigh the phonons', so the disordered alloy's may be many times higher.", "The mesh of phonons stands for a supercell 16 Å wide. The electrons' smearing of 0.4 eV, with which the phonons were calculated, can hide a weak charge-density wave. For the sums over the Fermi surface, the phonons and their coupling were interpolated onto a much denser mesh.", "The resistivity that is given without an axis is the inverse of the conductivity's mean over directions, the mean free path is a mean too, and the plasma energy a root mean square.", "In our tests on 20 superconductors, λ in r²SCAN was typically 1.5 times the value inferred from experiment."], "caution": "Some of these results are doubtful; see the notes after them.", "values": {"resistivity_300K_microohm_cm": 35, "resistivity_by_axis_300K_microohm_cm": {"a": 27, "c": 100}, "resistivity_rise_300K_percent_per_K": 0.38, "resistivity_77K_microohm_cm": 4.7, "resistivity_of_8nm_wire_along_best_of_three_axes_300K_microohm_cm": 69, "current_weighted_mean_free_path_300K_nm": 18, "drude_lifetime_300K_fs": 27, "electronic_thermal_conductivity_by_wiedemann_franz_300K_W_per_m_K": 21, "plasma_energy_eV": 2.3, "plasma_energy_by_axis_eV": {"a": 2.6, "c": 1.2}, "root_mean_square_fermi_speed_1e6_m_per_s": 0.58, "states_of_both_spins_at_fermi_level_per_eV_per_atom": 0.14, "electron_phonon_coupling_lambda": 0.16, "transport_electron_phonon_coupling": 0.17, "phonon_energy_below_which_half_of_the_transport_coupling_lies_meV": 18, "phonon_energy_below_which_half_of_the_resistivity_at_77K_lies_meV": 14}, "structure": {"cell": {"a": 4.062, "c": 50.703}, "sites": [["Y", "3a", 0, 0, 0], ["Y", "6c", 0, 0, 0.2059], ["Y", "6c", 0, 0, 0.3971], ["Sb", "3b", 0, 0, 0.5], ["P", "6c", 0, 0, 0.0966], ["P", "6c", 0, 0, 0.3012]], "relaxed_in": "r²SCAN", "starting_structure": "a calculated one, made by putting other elements into a structure from the Materials Project or the Crystallography Open Database and relaxing it with the learned potential PET-OMat"}, "ground_state": {"method": "r²SCAN", "program": "dft", "energy_above_hull_meV_per_atom": 20, "magnetic_order": "none"}, "notes_on_the_results": {"notes": ["In μΩ cm, the resistivity is 1207 times the transport coupling, λ_tr, over the square of the plasma energy in eV, times 0.93 for how fully 300 K excites the phonons, and times 0.94 for the rest: the current favours the states that scatter least, and the bands change within kT of the Fermi level. The rise with temperature and the value at 77 K are by Ziman's formula, which at 77 K lay 10 to 80% above the full Boltzmann equation in our tests.", "The wire is a square one along a, the best of three directions at right angles, whose walls scatter every electron diffusely. Wires in other directions may differ: in our two tests on cubic metals, they gave up to 7% more in NiAl, and about twice as much in ReO₃.", "The mean free path isn't scaled to the converged plasma energy, and its convergence with the mesh for the Fermi surface wasn't checked. With an eighth of the points on the mesh for the Fermi surface, the resistivity comes out within 1%, and the wire's differs by 1%. The full mesh's density of states is within 3% of the converged one. The phonons' own mesh wasn't refined. At q = (0, 0, 1.5) and q = (0.5, 0, 0.5) in the reciprocal axes of the cell that is given, where a distortion would double the primitive cell, the phonons are merely interpolated, so an instability there could be missed."]}, "run_times": {"this_property": ["r²SCAN single point, 2 runs (10 atoms): 7 s (49 k-points) and 15 s (400 k-points) on 4 vCPUs (Intel Xeon).", "r²SCAN relaxation (10 atoms, 196 k-points, 4 steps): 11 s on 16 vCPUs (Intel Xeon).", "r²SCAN DFPT electron–phonon coupling with its ground state, Boltzmann resistivity and Eliashberg equations (10 atoms, 128 k-points, 16-point q-mesh, 3,456-point fine k- and q-mesh): 21 min on 60 vCPUs (Intel Xeon).", "Together these used 21 vCPU-hours."]}}